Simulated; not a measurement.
{"formula": "ZnGeAsP", "space_group": "R3m", "property": "electric field gradients and quadrupole couplings", "method": {"name": "r²SCAN", "program": "dft", "known_error": "In our tests on 74 crystals, 83 quadrupole couplings of various elements lay typically 10% from the measured ones, and within 25% four times in five, though small ones can be far off."}, "notes": ["The gradients are for atoms at rest. Vzz is the tensor's principal value of largest size. A coupling is the size of eQVzz/h, for the isotope's tabulated quadrupole moment Q (Stone, IAEA, INDC(NDS)-0833, 2021)."], "caution": "Some of these results are doubtful; see the notes after them.", "structure": {"cell": {"a": 3.927, "c": 19.224}, "sites": [["Zn", "3a", 0, 0, 0], ["Ge", "3a", 0, 0, 0.4774], ["As", "3a", 0, 0, 0.8661], ["P", "3a", 0, 0, 0.3593]], "relaxed_in": "r²SCAN", "starting_structure": "a calculated one from the Alexandria database"}, "values": {"sites": {"Zn": {"Vzz_1e21_V_per_m2": 8.81, "asymmetry": 0.0, "isotope": "67Zn", "quadrupole_coupling_size_MHz": 26.0, "highest_NQR_line_MHz": 7.8}, "Ge": {"Vzz_1e21_V_per_m2": -8.31, "asymmetry": 0.0, "isotope": "73Ge", "quadrupole_coupling_size_MHz": 39.4, "highest_NQR_line_MHz": 6.56}, "As": {"Vzz_1e21_V_per_m2": -13.4, "asymmetry": 0.0, "Vzz_axis": "along c (towards a neighbouring Zn)", "isotope": "75As", "quadrupole_coupling_size_MHz": 101, "highest_NQR_line_MHz": 50.6}, "P": {"Vzz_1e21_V_per_m2": 9.03, "asymmetry": 0.0}}}, "ground_state": {"method": "r²SCAN", "program": "dft", "energy_above_hull_meV_per_atom": 48, "magnetic_order": "none"}, "notes_on_the_results": {"notes": ["By Löwdin's projections, As's p orbital along the axis of Vzz holds 1.41 electrons, and the two across it 1.09 each on average. These counts move charge from anions to cations, so they compare only between sites with like neighbours, and to about 0.03 electron. In our tests such counts followed large changes of a gradient, but not always those of about 10%.", "At Zn, Ge and P, a coarser mesh of k-points may change the gradient by up to a quarter, or by 0.04 × 10²¹ V/m² where it is small.", "The remaining notes are on the crystal's structure and ground state.", "Another structure of this formula, one from the Materials Project in space group I2_12_12_1, lies 41 meV per atom below the crystal.", "The ground state's bands, in r²SCAN, touch or overlap only slightly, and that functional can close a real gap."]}, "run_times": {"this_property": ["r²SCAN single point with electric field gradients, 2 runs (4 atoms): 10 s (5,324 k-points) and 27 s (13,500 k-points) on 16 vCPUs (AMD EPYC).", "r²SCAN single point (4 atoms, 2,916 k-points): 43 s on 4 vCPUs (AMD EPYC).", "Together these used 13 vCPU-minutes."]}}